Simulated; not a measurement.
{"formula": "YTaGe", "space_group": "I4/mmm", "property": "magnetic moments under pressure", "method": {"name": "r²SCAN, from cells of slightly less and more volume with the shape and atoms relaxed, at 0 K", "program": "dft", "known_error": "In our tests of r²SCAN on three strongly magnetic metals, the net moment's fall with pressure was within 12% of the measured one in two of them, but three times too small in YFe₂, and in 29 crystals whose d ln m/d ln V was 1 or more, another meta-GGA found no magnetic order in half, and typically differed by a factor of two in the rest."}, "notes": ["The values leave out spin–orbit coupling.", "The remaining notes are on the crystal's structure and ground state.", "r²SCAN can give a metal moments that are too large, or that the real one lacks, and can choose the wrong order."], "caution": "The crystal's structure or ground state is in some doubt; see the notes after the results.", "values": {"log_moment_slope_with_log_volume": -0.03, "hydrostatic_bulk_modulus_GPa": 107}, "structure": {"cell": {"a": 4.001, "c": 15.821}, "sites": [["Y", "4e", 0, 0, 0.1752], ["Ta", "4c", 0, 0.5, 0], ["Ge", "4e", 0, 0, 0.3771]], "relaxed_in": "r²SCAN", "starting_structure": "a calculated one from the Alexandria database"}, "ground_state": {"method": "r²SCAN", "program": "dft", "energy_above_hull_meV_per_atom": 37, "magnetic_order": "antiferromagnetic"}, "notes_on_the_results": {"notes": ["With 2% less and more volume (steps of 0.02 in ln V), and the shape and atoms relaxed, in the same magnetic order, the pressure changes by +2.24 and −2.05 GPa, which is a bulk modulus of 107 GPa. Each 1% of volume changes a by 0.30% and c by 0.39%.", "The integral of the spin density's size, which is 0.20 μB per atom, changes by +0.04% when squeezed and by −0.10% when stretched, so d ln m/d ln V is −0.03.", "The remaining notes are on the crystal's structure and ground state.", "Another structure of this formula, one from OQMD in space group P4/nmm, lies 32 meV per atom below the crystal."]}, "run_times": {"this_property": ["r²SCAN relaxation in a fixed cell, 5 runs (12 atoms, 392 k-points, spin-polarised): from 33 s (1 step) to 54 s (2 steps) on 16 vCPUs (Intel Xeon), summing to 3.9 min."]}}